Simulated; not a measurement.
{"subject": "InP with C on 6.25% of the In sites (1.2×10²¹ cm⁻³)", "series": ["Dopants on 6.25% of the In sites of InP (1.2×10²¹ cm⁻³)", "C on In in InP"], "host": {"name": "InP", "space_group": "F-43m", "conventional_vectors_ang": {"a": [5.886, 0.0, 0.0], "b": [0.0, 5.886, 0.0], "c": [0.0, 0.0, 5.886]}, "about": "Its lattice was relaxed beforehand in our DFT code, with r²SCAN+rVV10.", "conduction_edge_at": "Γ", "valence_edge_at": "Γ"}, "cell": {"about": "One neutral dopant in a periodic cell with the undoped lattice, so the dopants form an ordered array, all of them substitutional, with no pairs, clusters or compensating defects. It doesn't show whether so much can be dissolved, or how much of it would be active in a real sample. In particular, one neutral dopant can't form a negative DX centre by taking another's electron.", "formula": "In15P16C", "nearest_dopants_apart_ang": 10.2, "vectors_ang": [[-5.886, 5.886, 5.886], [5.886, -5.886, 5.886], [5.886, 5.886, -5.886]]}, "structure": {"method": "r²SCAN in VASP 6.6.1 (our patched build), on a k-mesh of 3×3×3, through Γ, with our own optimiser. PBEsol first relaxed 6 starts with no symmetry in a cell of 64 atoms: the dopant on its site, with its neighbours moved out or in, with a bond broken in either of two ways, and shaken. r²SCAN then relaxed the lowest few there, each with the symmetry that it nearly had, and the best once more with no symmetry and a bond stretched. The lowest, and up to three others that might be lower at this concentration, were then relaxed in this cell. A form with less symmetry is taken only if it's lower by about 0.03 eV. In r²SCAN, a dopant whose valence differs from the replaced atom's began with a moment, and unless one is given lost it, or was lower without it. A hybrid's own relaxation, which wasn't run, might trap a carrier that this leaves free.", "site": "In site, beside 4 P", "point_group": "3m", "keeps_the_site's_symmetry": false, "dopant's_move_ang": 0.69, "bonds_ang": ["P 1.870", "P 1.870", "P 1.870", "P 3.057"], "moment_bohr_magnetons": 1.0, "the_replaced_atom's_bonds_ang": ["P 2.549", "P 2.549", "P 2.549", "P 2.549"], "atoms_near_the_dopant_ang": ["C 0.000 0.000 0.000", "P 0.837 -1.447 -0.837", "P -1.447 0.837 -0.837", "P 0.837 0.837 1.447", "P -1.765 -1.765 1.765", "In -0.343 2.505 -2.505", "In 2.505 2.505 0.342", "In 2.505 -0.343 -2.505", "In 2.454 -0.446 3.215", "In -3.215 2.454 0.446", "In -0.446 2.454 3.215", "In -0.446 -3.215 -2.454", "In 2.454 -3.215 0.446", "In -3.215 -0.446 -2.454"], "other_forms": [{"energy_over_it_eV": 0.17, "site": "In site, beside 4 P", "point_group": "-43m", "keeps_the_site's_symmetry": true, "dopant's_move_ang": 0.0, "bonds_ang": ["P 2.029", "P 2.029", "P 2.029", "P 2.029"]}], "notes": ["Another site or form lies close, and the other methods might prefer it."]}, "lattice_strain": {"method": "r²SCAN in VASP 6.6.1 (our patched build): the doped cell's stress, less the undoped cell's and corrected for the plane waves' cutoff and the forces left on its atoms, over the host's stiffness. This is the strain that would free the cell, to first order, averaged over the dopant's orientations. It includes the free carriers' own effect. The bands below are at the undoped lattice, and the gap's further change is the undoped host's under this strain, in r²SCAN.", "known_error": "Against measured lattices, for 17 dopants in Si, Ge, diamond, GaAs, GaSb and two oxides, the median error in the strain over the dopants' density was 0.25 Å³, or 9%, with every sign right, which passed our check. In those oxides, Nb's in SrTiO₃ was 1% too large, and Sn's in In₂O₃ 37% too small. It has no layered host.", "mean_linear_strain_percent": -1.142, "linear_strain_over_the_dopants'_density_ang3": -9.32, "gap's_further_change_eV": 0.2}, "bands": {"method": "Each method is a self-consistent run in VASP 6.6.1 (our patched build) on the structure above, with a Gaussian smearing of 0.08 eV and no spin–orbit coupling. Our own script unfolds its orbitals by projecting them on the host's Bloch states. A doped cell's band edge is where most of the weight of the host's edge state has gone, so the dopant's own states may lie in the gap beyond it. Where the dopant splits degenerate states, an edge or valley is the mean of those that fold onto one k-point of the cell. Changes are from the same cell with no dopant, and an edge's own shift is against the mean potential at the cores of the host's atoms beyond the dopant's neighbours. A share on an atom is that of the weight within all the atoms' spheres. Carriers count as free where over half of their orbital (or 35%, if that gives a whole number of them) lies on the host's few states nearest the edge, or nearly all on its nearest dozen, and the edge itself holds some. Two filled orbitals that share one such state evenly count as one. The plane waves reach 430 eV, with the PAW files C_GW, In_d_GW and P_GW. Levels are from the doped cell's valence edge, and their ranges are over the k-points that were run. The dopant's own are the states with over a quarter of their weight on it, within the energies that were looked at. For these levels, an edge that isn't well defined is taken as the undoped cell's, aligned by the potential at the cores, or, in a cell with no free carriers or partly filled band, as its lowest empty level, if that is higher.", "known_error": "Which of a dopant's carriers are bound, and its own levels, weren't checked against measurements, and one dopant in a cell can't be a mixture of charge states. Mo on 6.25% of In₂O₃'s In sites has no free electrons here in HSE06, though measured Mo-doped films have 2 to 5×10²⁰ cm⁻³. In our tests on F in ZnO and Al in Si, a cutoff of 620 eV with finer grids moved the meta-GGAs' change of gap, Fermi level and mass by at most 1%. For Al in 54 atoms of Si, a finer k-mesh moved HSE06's by 3%, 1% and under 1%. The array's shape matters. For 147 dopants in two shapes of cell, scaled to one concentration, r²SCAN's change of gap differed by a median of 0.012 eV (28% of it), and for one in ten by over 0.04 eV, or more than its own size. ", "HSE06, a screened hybrid": {"k_mesh": "2×2×2, shifted off Γ", "spin": "It was started with a moment, and the array's moments are all parallel. An edge's level is the two spins' mean.", "outcome": "It gives no free carriers.", "moment_bohr_magnetons": {"cell": 1.0, "in_the_dopant's_sphere": 0.33, "in_its_neighbours'": 0.03}, "undoped_gap_eV": 1.393, "conduction_edge": {"shift_eV": -0.398, "weight_kept_percent": 61, "on_the_dopant_percent": 3.6, "split_in_the_minority_spin_between": [{"shift_eV": -0.369, "weight_percent": 61}, {"shift_eV": 0.121, "weight_percent": 13}, {"shift_eV": 1.315, "weight_percent": 11}], "minority_spin_over_majority_eV": 0.058}, "valence_edge": {"note": "It isn't well defined, since the dopant spreads its weight over levels that lie well apart.", "split_in_the_minority_spin_between": [{"shift_eV": -0.053, "weight_percent": 55}, {"shift_eV": 0.188, "weight_percent": 18}, {"shift_eV": 1.515, "weight_percent": 8}]}, "gap_between_the_cell's_filled_and_empty_bands_at_the_k_points_run_eV": 0.448, "impurity_bands_in_the_gap": [{"spin": "majority", "mean_eV": 0.35, "range_eV": [0.2, 0.52], "filled_percent": 100, "on_the_dopant_percent": 25, "on_its_neighbours_percent": 25, "can_hold_electrons": 1}], "energies_looked_at_eV": [-1.1, 4.5]}, "r²SCAN, a meta-GGA": {"k_mesh": "6×6×6, shifted off Γ", "spin": "It was started with a moment, and the array's moments are all parallel. An edge's level is the two spins' mean.", "outcome": "It gives no free carriers.", "moment_bohr_magnetons": {"cell": 1.0, "in_the_dopant's_sphere": 0.33, "in_its_neighbours'": 0.03}, "gap_change_eV": -0.424, "conduction_edge": {"shift_eV": -0.399, "weight_kept_percent": 51, "on_the_dopant_percent": 4.4, "split_in_the_majority_spin_between": [{"shift_eV": -1.222, "weight_percent": 7}, {"shift_eV": -0.619, "weight_percent": 11}, {"shift_eV": -0.415, "weight_percent": 51}, {"shift_eV": 1.017, "weight_percent": 22}], "minority_spin_over_majority_eV": 0.031}, "valence_edge": {"shift_eV": 0.025, "weight_kept_percent": 71, "on_the_dopant_percent": 2.2, "split_in_the_minority_spin_between": [{"shift_eV": -0.054, "weight_percent": 55}, {"shift_eV": 0.134, "weight_percent": 16}, {"shift_eV": 1.207, "weight_percent": 9}], "minority_spin_over_majority_eV": -0.073}, "gap_between_the_cell's_filled_and_empty_bands_at_the_k_points_run_eV": 0.205, "impurity_bands_in_the_gap": [{"spin": "majority", "mean_eV": 0.33, "range_eV": [0.16, 0.44], "filled_percent": 100, "on_the_dopant_percent": 24, "on_its_neighbours_percent": 24, "can_hold_electrons": 1}], "energies_looked_at_eV": [-1.1, 4.2], "notes": ["The cell's own gap is narrower than that between these edges, since other states lie between them."]}, "TASK, a meta-GGA made for band gaps": {"k_mesh": "6×6×6, shifted off Γ", "spin": "It was started with a moment, and the array's moments are all parallel. An edge's level is the two spins' mean.", "outcome": "It gives no free carriers.", "moment_bohr_magnetons": {"cell": 1.0, "in_the_dopant's_sphere": 0.36, "in_its_neighbours'": 0.0}, "conduction_edge": {"note": "It isn't well defined, since the dopant spreads its weight over levels that lie well apart.", "split_in_the_minority_spin_between": [{"shift_eV": -0.623, "weight_percent": 32}, {"shift_eV": -0.328, "weight_percent": 34}, {"shift_eV": 1.054, "weight_percent": 23}]}, "valence_edge": {"note": "It isn't well defined, since the dopant spreads its weight over levels that lie well apart.", "split_in_the_minority_spin_between": [{"shift_eV": -0.044, "weight_percent": 56}, {"shift_eV": 0.212, "weight_percent": 17}]}, "gap_between_the_cell's_filled_and_empty_bands_at_the_k_points_run_eV": 0.584, "impurity_bands_in_the_gap": [{"spin": "majority", "mean_eV": 0.49, "range_eV": [0.32, 0.6], "filled_percent": 100, "on_the_dopant_percent": 27, "on_its_neighbours_percent": 25, "can_hold_electrons": 1}, {"spin": "minority", "mean_eV": 1.41, "range_eV": [1.21, 1.48], "filled_percent": 0, "on_the_dopant_percent": 28, "on_its_neighbours_percent": 18, "can_hold_electrons": 1}], "energies_looked_at_eV": [-1.2, 5.3]}, "LAK, a meta-GGA made for gaps and bonding": {"k_mesh": "6×6×6, shifted off Γ", "spin": "It was started with a moment, and the array's moments are all parallel. An edge's level is the two spins' mean.", "outcome": "It gives no free carriers.", "moment_bohr_magnetons": {"cell": 1.0, "in_the_dopant's_sphere": 0.34, "in_its_neighbours'": 0.01}, "conduction_edge": {"note": "It isn't well defined, since the dopant spreads its weight over levels that lie well apart.", "split_in_the_minority_spin_between": [{"shift_eV": -0.526, "weight_percent": 45}, {"shift_eV": -0.145, "weight_percent": 23}, {"shift_eV": 1.009, "weight_percent": 19}]}, "valence_edge": {"note": "It isn't well defined, since the dopant spreads its weight over levels that lie well apart.", "split_in_the_minority_spin_between": [{"shift_eV": -0.039, "weight_percent": 55}, {"shift_eV": 0.231, "weight_percent": 17}]}, "gap_between_the_cell's_filled_and_empty_bands_at_the_k_points_run_eV": 0.499, "impurity_bands_in_the_gap": [{"spin": "majority", "mean_eV": 0.47, "range_eV": [0.31, 0.55], "filled_percent": 100, "on_the_dopant_percent": 27, "on_its_neighbours_percent": 25, "can_hold_electrons": 1}, {"spin": "minority", "mean_eV": 1.42, "range_eV": [1.08, 1.49], "filled_percent": 0, "on_the_dopant_percent": 26, "on_its_neighbours_percent": 16, "can_hold_electrons": 1}], "energies_looked_at_eV": [-1.1, 5.1]}, "agreement": "The methods agree on the number of free carriers."}, "run_times": ["PBEsol relaxation of a doped cell in VASP, 6 runs (64 atoms): 175 to 626 s each on 16 vCPUs (AMD EPYC, Intel Xeon).", "r²SCAN relaxation of a doped cell in VASP, 4 runs (64 atoms): 1,214 to 5,015 s each on 32 vCPUs (AMD EPYC, Intel Xeon).", "r²SCAN relaxation of a doped cell in VASP, 2 runs (32 atoms): 699 to 2,104 s each on 16 vCPUs (AMD EPYC).", "r²SCAN stress of the doped cell in VASP (32 atoms): 2,425 s on 32 vCPUs (AMD EPYC).", "r²SCAN stress of the undoped cell in VASP (32 atoms): 1,008 s on 16 vCPUs (AMD EPYC).", "r²SCAN bands of the doped cell in VASP (32 atoms): 1,906 s on 32 vCPUs (AMD EPYC).", "r²SCAN bands of the undoped cell in VASP (32 atoms): 422 s on 32 vCPUs (AMD EPYC).", "TASK bands of the doped cell in VASP (32 atoms): 1,489 s on 32 vCPUs (AMD EPYC).", "TASK bands of the undoped cell in VASP (32 atoms): 654 s on 32 vCPUs (AMD EPYC).", "LAK bands of the doped cell in VASP (32 atoms): 1,463 s on 32 vCPUs (Intel Xeon).", "LAK bands of the undoped cell in VASP (32 atoms): 659 s on 32 vCPUs (AMD EPYC).", "HSE06 bands of the doped cell in VASP (32 atoms): 3,305 s on 32 vCPUs (AMD EPYC).", "HSE06 bands of the undoped cell in VASP (32 atoms): 1,386 s on 32 vCPUs (Intel Xeon)."]}